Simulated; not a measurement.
{"what": "the O 1s and In 3d XPS lines at a defect", "defect": "a vacancy of Ga", "passivant": "H", "place": "2.4 Å into the amorphous InGaZnO₄ from interface 1, amorphous InGaZnO₄ under amorphous SiO₂", "stack": "amorphous SiO₂ on amorphous InGaZnO₄ (model 2)", "model": "The clean cell has 245 atoms and is 11.0 × 11.0 Å in the plane. It repeats 14 Å of amorphous InGaZnO₄ and 13 Å of amorphous SiO₂, with no vacuum. The periodic stack has 14 Å of amorphous InGaZnO₄ and 13 Å of amorphous SiO₂, with two abrupt interfaces and no hydrogen. Both glasses were melted and quenched together, with walls to keep their cations from mixing, on the learned potential NEP89, and then annealed on the learned potential PET-MAD, while a restraint kept the layers from polarising along the normal. This one was chosen from 8 that r²SCAN relaxed, by their energies, gaps, built-in fields and odd coordinations. r²SCAN aged it by keeping whichever of 280 local disturbances lowered it, and relaxed its atoms and its period at a fixed area. It is one model of many possible local structures.", "method": "XPS binding energies by ΔSCF in VASP 6.6.1, with plane waves to 420 eV and PAW potentials, in the screened hybrid HSE06, the meta-GGA r²SCAN and the GGA PBEsol, each self-consistent. A binding energy is the total energy with one core electron taken from one atom, less the ground state's, with the atoms held. The valence electrons relax about the hole. The hole is spherical and has no spin, and the other core electrons are frozen, so there are no multiplets, spin–orbit splittings, satellites or widths. The structures were relaxed beforehand in our DFT code's HSE06. The runs have the one k-point (¼, ¼, ¼). The electron leaves the cell, and the hole's periodic images are removed by this study's own solution of Komsa and Pasquarello's model, with the layers' calculated optical permittivities. That leaves a lone hole at its nearest interface, with the thick layer on each side going on for ever, and with any layer of under 8.5 Å between them as it is. No layer has free carriers. The defect has the lowest form that a search found near its site, from starts that were built by rule or proposed by learned potentials. It's named as it was built, and its bonds show what it became. Only a few of the added and near atoms have a hole. Most near ones were picked for a bond to an added atom or for the largest change of their potential in our DFT code, so they aren't typical. Each charge has the spin that a search for lower electronic states found in our DFT code, and keeps it with the hole. Of the charges that stayed at the defect, those given are up to three that HSE06 has lowest as the Fermi level crosses the upper half of the gap of amorphous InGaZnO₄, with the one at its top, and the neutral one of a bare O vacancy. None under −4 was tried, and those over +4 only for some impurities and added protons. The defect's own images are removed by that model too, with static permittivities, and its cell is lined up with the clean stack at the far atoms. The PAW files are Ga_d, H, In_d, O, Si_GW and Zn. VASP's warning from BRMIX comes once, as a charged cell's run starts from neutral atoms' densities, and is harmless there. Where mixing didn't settle, a run went on by direct minimisation, and any error from FEXCP is that first try's.", "known_errors": "Against measurements, this study's HSE06 values (r²SCAN's at metals) were off on average by 0.32 eV (28.4%) in 55 shifts of atoms at interfaces or defects (with the right sign in 50 of the 51 of 0.3 eV or more), 0.33 eV (12.1%) in 16 shifts between layers (with the right sign in 16 of the 16 of 0.3 eV or more) and 0.42 eV (42% of a typical shift of 1 eV) in 38 lines counted from another element's or from a metal's Fermi level. Our marks are 25% with nine right signs in ten for each of the first two groups, and 0.5 eV for the third. By those, the first misses. Without GeO₂'s values, whose miss led us to change Ge's PAW file, the first group was 0.29 eV (26.6%) off, and the first misses. 49 more measured values have no calculated one. A measured peak's assignment to a bonding is itself often inferred, and some were measured on another shell, as Ga's and Ge's 3d. Of the shifts in the first two groups, O's 12 were 0.50 eV (32.1%) off; In's 2 were 0.20 eV (41%) off, too small. As a test of the frozen core, HSE06's shifts between gas molecules were set against all-electron ΔSCF in PySCF: O 1s was, on average over 15 shifts, 0.02 eV (1%) off; In 3d was, in one shift, within 0.01 eV (1%). In r²SCAN, a cell of twice the area moved six shifts in three clean stacks by up to 0.04 eV (4% of a shift of 1 eV), and a 4 × 4 mesh of k-points by up to 0.01. A shift between two layers includes this model's interface dipole. Its error can only be judged from the band offsets, which have the functional's own error too. In our DFT code's HSE06 its barrier for holes from amorphous InGaZnO₄ into amorphous SiO₂, as a mean over its interfaces, is 0.48 eV (30%) under one laboratory's measurement. Over this study's defects the size checks average 0.02, 0.03 and 0.07 eV at charges 0, ±1 and ±2 (about 9, 3 and 6% of the initial-state changes), though far-reaching forms have none. At ±3 and ±4, where few have one, the correction for the defect's images averages 0.4 eV (25%). No higher charge has one, so those are the least sure. ", "notes": ["With the defect in charge +2, O120 lies 2.5 Å from its own site in the clean stack; O126 lies 1.9 Å from its own site in the clean stack; 8 bonds beyond the defect's own atoms have formed or broken, so the changes include a rearrangement of the stack.", "With the defect in charge 0, a neighbouring In has moved into the vacant site; O113 lies 1.3 Å from its own site in the clean stack; O120 lies 1.4 Å from its own site in the clean stack; In28 lies 2.8 Å from its own site in the clean stack; 19 bonds beyond the defect's own atoms have formed or broken, so the changes include a rearrangement of the stack.", "With the defect in charge −2, In28 lies 2.1 Å from its own site in the clean stack; 12 bonds beyond the defect's own atoms have formed or broken, so the changes include a rearrangement of the stack.", "An unpaired electron splits the lines of the atoms that it lies on, and the values are of the mean.", "No value is given where the far atoms' levels don't move as a lone hole would move them, so that its images can't be removed. That is so in PBEsol for O113 in charge +2.", "No value is given where it wasn't run, as r²SCAN's hole had drawn electrons into an empty level. That is so in HSE06 for O120 in charge +2 and O126 in charge +2.", "No value is given where the hole pulls an empty level under the filled ones, and draws electrons into it, which sudden photoemission need not do. That is so in r²SCAN and PBEsol for O120 in charge +2, O126 in charge +2 and In28 in charge +2."], "conventions": "A shift is positive where the binding energy is higher, and counts from a layer's mean line in the clean stack: O 1s and In 3d from that of the amorphous InGaZnO₄. A mean line is that of the layer's regular inner atoms, with their mean initial state and the mean screening of up to three of them. A shift's initial-state part is that of the core's Kohn–Sham level in the ground state, and its final-state part is the rest, which comes from how the hole is screened. Each binding energy is calculated as a difference from the same line in a gas, and put on an absolute scale by the measured O 1s at 539.9 eV in H₂O (as given in Huang, J. Chem. Theory Comput., 20, 7990, 2024). A shift uses no measured value. The valence edge of amorphous InGaZnO₄ is its bulk's, at the layer's middle in the clean stack, in each functional's own bands, and a crystal's includes spin–orbit coupling. Its distance from this cell's last filled level is our DFT code's, with r²SCAN's for PBEsol. A measurement from the Fermi level is higher by that level's height over the edge. An IAO charge is an atom's charge in our DFT code's intrinsic atomic orbitals, in HSE06, without the hole. Atoms keep their numbers in the clean stack. A depth counts from the plane that divides two layers, which an interface's own atoms can lie on either side of. Interface 1 is amorphous InGaZnO₄ under amorphous SiO₂. Interface 2 is amorphous InGaZnO₄ over amorphous SiO₂. Added atoms follow the last. A change is an atom's binding energy with the defect, less its own in the clean stack. Places in Å count from the defect's centre, with z across the layers. In the model of the images the defect is three Gaussian charges of either sign, at that centre and 4 Å above and below it, which add up to its own and are fitted to the far atoms' levels.", "mean_lines_of_the_clean_stack": [{"line": "In 3d", "layer": "amorphous InGaZnO₄", "inner_atoms": 8, "of_which_a_hole_counts_in_the_mean": 3, "shift_eV": "the zero", "In 3d binding energy from the valence edge of amorphous InGaZnO₄, less that of gaseous InCl₃ from the vacuum, eV": {"HSE06": -10.94, "r²SCAN": -10.19, "PBEsol": -9.98}, "standard_deviation_of_their_initial_state_shifts_in_PBEsol_eV": 0.25, "slope_of_the_layer's_initial_state_shifts_along_z_in_PBEsol_eV_per_nm": -0.07, "part of the line that is screening by the other layers, in the continuum model, eV": 0.05}, {"line": "O 1s", "layer": "amorphous InGaZnO₄", "inner_atoms": 46, "of_which_a_hole_counts_in_the_mean": 3, "shift_eV": "the zero", "O 1s binding energy from the valence edge of amorphous InGaZnO₄, eV": {"HSE06": 527.93, "r²SCAN": 528.75, "PBEsol": 529.07}, "standard_deviation_of_their_initial_state_shifts_in_PBEsol_eV": 0.33, "slope_of_the_layer's_initial_state_shifts_along_z_in_PBEsol_eV_per_nm": -0.07, "part of the line that is screening by the other layers, in the continuum model, eV": 0.04}, {"line": "O 1s", "layer": "amorphous SiO₂", "inner_atoms": 34, "of_which_a_hole_counts_in_the_mean": 3, "shift_eV": {"HSE06": 1.82, "r²SCAN": 1.83, "PBEsol": 1.73}, "O 1s binding energy from the valence edge of amorphous InGaZnO₄, eV": {"HSE06": 529.75, "r²SCAN": 530.58, "PBEsol": 530.8}, "standard_deviation_of_their_initial_state_shifts_in_PBEsol_eV": 0.21, "slope_of_the_layer's_initial_state_shifts_along_z_in_PBEsol_eV_per_nm": -0.48, "part of the line that is screening by the other layers, in the continuum model, eV": -0.09}], "the_same_atoms_in_the_clean_stack": [{"atom": "O113", "place": "1.8 Å into the amorphous InGaZnO₄ from interface 1", "bonds_angstrom": {"Ga6": 1.876, "Ga17": 1.918, "In28": 2.159, "Zn58": 2.268}, "iao_charge": -0.85, "O 1s shift, eV": {"HSE06": 0.5, "r²SCAN": 0.47, "PBEsol": 0.45}, "parts_of_PBEsol's_shift_eV": {"initial_state": 0.31, "final_state": 0.14}}, {"atom": "O120", "place": "0.6 Å into the amorphous InGaZnO₄ from interface 1", "bonds_angstrom": {"Ga6": 1.841, "In28": 2.045, "In36": 2.151}, "bond_angles_degrees": [98, 114, 137], "iao_charge": -0.84, "O 1s shift, eV": {"HSE06": 0.06, "r²SCAN": 0.02, "PBEsol": 0.02}, "parts_of_PBEsol's_shift_eV": {"initial_state": -0.23, "final_state": 0.25}}, {"atom": "O126", "place": "3.2 Å into the amorphous InGaZnO₄ from interface 1", "bonds_angstrom": {"Ga6": 1.784, "Zn48": 2.015, "In32": 2.085}, "bond_angles_degrees": [84, 113, 160], "iao_charge": -0.93, "O 1s shift, eV": {"HSE06": -0.35, "r²SCAN": -0.36, "PBEsol": -0.36}, "parts_of_PBEsol's_shift_eV": {"initial_state": -0.48, "final_state": 0.12}}, {"atom": "In28", "place": "0.2 Å into the amorphous SiO₂ from interface 1", "bonds_angstrom": {"O120": 2.045, "O180": 2.081, "O241": 2.14, "O113": 2.159, "O207": 2.22}, "iao_charge": 1.3, "In 3d shift, eV": {"HSE06": 1.09, "r²SCAN": 1.04, "PBEsol": 0.97}, "parts_of_PBEsol's_shift_eV": {"initial_state": 0.74, "final_state": 0.23}}], "with_the_defect": [{"charge": "+2", "net_spin_moment_mu_B": 2, "hirshfeld_spins_in_dft's_HSE06": {"O120": 0.91, "O126": 1.0}, "Fermi levels at which our DFT code's HSE06 has it lowest of the charges that stayed at the defect, in eV over the valence edge of amorphous InGaZnO₄ where that layer comes nearest, in a gap of 2.62 eV": [0.0, 1.39], "place": "2.2 Å into the amorphous InGaZnO₄ from interface 1", "new_bonds_angstrom": {"In24–O212": 2.49, "In28–O134": 2.25, "In29–O98": 2.33, "In32–O96": 2.17, "In36–O131": 2.21, "Zn59–O77": 1.99, "O113–H246": 0.98, "O120–O126": 1.19}, "broken_bonds_angstrom": {"In24–O77": 3.37, "In28–O120": 3.91, "In32–O126": 3.55, "In36–O120": 3.76, "In38–O96": 3.19, "Zn48–O126": 3.84, "Zn59–O86": 2.9}, "atoms_with_a_hole": [{"atom": "O113", "which": "bonded to the added H", "place": "1.6 Å into the amorphous InGaZnO₄ from interface 1", "bonds_angstrom": {"H246": 0.981, "In28": 2.056, "Ga17": 2.123}, "bond_angles_degrees": [114, 121, 123], "iao_charge": -0.79, "O 1s shift, eV": {"HSE06": 2.47, "r²SCAN": 2.39}, "change_eV": {"HSE06": 1.97, "r²SCAN": 1.92}}, {"atom": "O120", "which": "2.4 Å from the defect's centre", "place": "2.4 Å into the amorphous InGaZnO₄ from interface 1", "bonds_angstrom": {"O126": 1.19}, "iao_charge": 0.01}, {"atom": "O126", "which": "2.9 Å from the defect's centre", "place": "1.6 Å into the amorphous InGaZnO₄ from interface 1", "bonds_angstrom": {"O120": 1.19}, "iao_charge": 0.1}, {"atom": "In28", "which": "2.8 Å from the defect's centre", "place": "0.3 Å into the amorphous SiO₂ from interface 1", "bonds_angstrom": {"O113": 2.056, "O180": 2.092, "O241": 2.135, "O207": 2.202, "O134": 2.248}, "iao_charge": 1.33, "In 3d shift, eV": {"HSE06": 2.39}, "change_eV": {"HSE06": 1.3}}], "near_atoms_angstrom": {"H246": [-0.16, 0.36, 0.15], "O113": [0.32, 1.12, 0.54], "O131": [-1.57, -0.93, -0.14], "O120": [1.39, -1.9, -0.26], "In28": [0.89, 0.83, 2.5], "O126": [1.04, -2.62, 0.62], "O134": [-0.15, -1.15, 2.67], "O202": [1.58, 1.49, -2.0], "Ga17": [1.07, 2.69, -0.67], "Zn56": [-3.07, 0.32, 0.13], "In36": [-1.81, -2.14, 1.69], "Ga20": [-1.87, -2.41, -1.21], "Zn58": [-1.25, 2.74, 1.54], "O106": [3.4, 0.46, -0.06], "O76": [-2.83, 2.07, 0.81], "Ga19": [3.06, 0.4, -1.86], "Zn48": [0.81, -1.85, -3.14], "O183": [0.13, 3.74, 0.55], "O111": [-0.87, -2.67, -2.7]}, "PBEsol's initial-state changes of the near atoms' lines, with no hole, eV": {"O113 1s": 1.22, "O131 1s": -0.07, "O120 1s": 4.97, "In28 3d": 1.16, "O126 1s": 5.3, "O134 1s": 2.28, "O202 1s": 0.6, "Ga17 2p": 0.9, "Zn56 2p": 0.06, "In36 3d": 1.1, "Ga20 2p": 0.46, "Zn58 2p": 0.53, "O106 1s": 0.46, "O76 1s": 0.55, "Ga19 2p": 0.56, "Zn48 2p": 0.98, "O183 1s": 0.62, "O111 1s": 0.81}}, {"charge": "0", "net_spin_moment_mu_B": 0, "Fermi levels at which our DFT code's HSE06 has it lowest of the charges that stayed at the defect, in eV over the valence edge of amorphous InGaZnO₄ where that layer comes nearest, in a gap of 2.62 eV": [1.4, 1.99], "place": "1.3 Å into the amorphous InGaZnO₄ from interface 1", "new_bonds_angstrom": {"Ga17–O215": 1.89, "Ga17–O222": 1.97, "In28–O106": 2.36, "In28–O126": 2.09, "In28–O131": 2.48, "In28–O202": 2.18, "In30–O111": 2.21, "In30–O212": 2.27, "In34–O184": 2.46, "In34–O241": 2.33, "In36–O90": 2.32, "In40–O78": 2.29, "Zn58–O120": 1.98, "Zn59–O131": 2.09, "O113–O183": 1.44, "O120–H246": 0.99}, "broken_bonds_angstrom": {"Ga17–O183": 2.71, "Ga17–O202": 2.43, "In28–O180": 4.71, "In28–O207": 4.72, "In28–O241": 4.08, "In30–O215": 3.45, "In34–O82": 3.69, "In34–O222": 2.79, "In36–O120": 3.42, "Zn58–O113": 2.81, "Zn59–O109": 2.72}, "atoms_with_a_hole": [{"atom": "O113", "which": "3.2 Å from the defect's centre", "place": "2.3 Å into the amorphous InGaZnO₄ from interface 1", "bonds_angstrom": {"O183": 1.44, "Ga17": 1.918, "In28": 2.343}, "bond_angles_degrees": [107, 117, 133], "iao_charge": -0.43, "O 1s shift, eV": {"HSE06": 1.55, "r²SCAN": 1.51, "PBEsol": 1.44}, "parts_of_PBEsol's_shift_eV": {"initial_state": 1.02, "final_state": 0.42}, "change_eV": {"HSE06": 1.05, "r²SCAN": 1.04, "PBEsol": 0.99}, "parts_of_PBEsol's_change_eV": {"initial_state": 0.72, "final_state": 0.27}}, {"atom": "O120", "which": "bonded to the added H", "place": "0.9 Å into the amorphous InGaZnO₄ from interface 1", "bonds_angstrom": {"H246": 0.989, "Zn58": 1.98, "In28": 2.01}, "bond_angles_degrees": [112, 119, 126], "iao_charge": -0.94, "O 1s shift, eV": {"HSE06": 0.61, "r²SCAN": 0.61, "PBEsol": 0.52}, "parts_of_PBEsol's_shift_eV": {"initial_state": -0.2, "final_state": 0.72}, "change_eV": {"HSE06": 0.56, "r²SCAN": 0.58, "PBEsol": 0.5}, "parts_of_PBEsol's_change_eV": {"initial_state": 0.03, "final_state": 0.47}}, {"atom": "O126", "which": "2.6 Å from the defect's centre", "place": "3.1 Å into the amorphous InGaZnO₄ from interface 1", "bonds_angstrom": {"Zn48": 2.032, "In28": 2.093, "In32": 2.1}, "bond_angles_degrees": [83, 104, 135], "iao_charge": -0.96, "O 1s shift, eV": {"HSE06": -0.68, "r²SCAN": -0.7, "PBEsol": -0.67}, "parts_of_PBEsol's_shift_eV": {"initial_state": -0.45, "final_state": -0.22}, "change_eV": {"HSE06": -0.33, "r²SCAN": -0.34, "PBEsol": -0.32}, "parts_of_PBEsol's_change_eV": {"initial_state": 0.03, "final_state": -0.35}}, {"atom": "In28", "which": "1.6 Å from the defect's centre", "place": "2.5 Å into the amorphous InGaZnO₄ from interface 1", "bonds_angstrom": {"O120": 2.01, "O126": 2.093, "O202": 2.179, "O113": 2.343, "O106": 2.363, "O131": 2.477}, "iao_charge": 1.24, "In 3d shift, eV": {"HSE06": 0.29, "r²SCAN": 0.25, "PBEsol": 0.2}, "parts_of_PBEsol's_shift_eV": {"initial_state": 0.16, "final_state": 0.04}, "change_eV": {"HSE06": -0.8, "r²SCAN": -0.8, "PBEsol": -0.78}, "parts_of_PBEsol's_change_eV": {"initial_state": -0.58, "final_state": -0.2}}], "near_atoms_angstrom": {"O120": [-0.29, 0.74, 0.39], "H246": [-0.27, 0.01, 1.06], "In28": [0.87, 0.62, -1.24], "O134": [-0.52, -1.22, 1.98], "O131": [-1.32, -0.1, -2.12], "O126": [1.26, -1.35, -1.83], "Zn58": [-1.05, 2.4, 1.17], "Zn56": [-2.62, 0.83, -0.9], "In36": [-2.11, -2.07, 1.05], "O113": [0.6, 2.94, -1.05], "Ga20": [-1.62, -1.93, -2.16], "O221": [-1.36, -2.96, -0.65], "O233": [-3.29, -0.39, 0.8], "Si168": [0.68, -1.46, 3.01], "O106": [3.21, 0.87, -1.01], "O207": [1.45, -0.08, 3.39], "O202": [1.62, 1.72, -2.97], "O180": [-0.38, 2.49, 2.91], "Zn48": [0.9, -1.32, -3.83]}, "PBEsol's initial-state changes of the near atoms' lines, with no hole, eV": {"O120 1s": 0.03, "In28 3d": -0.58, "O134 1s": 0.35, "O131 1s": -0.09, "O126 1s": 0.03, "Zn58 2p": -0.65, "Zn56 2p": -0.01, "In36 3d": 0.55, "O113 1s": 0.72, "Ga20 2p": 0.35, "O221 1s": 0.34, "O233 1s": 0.19, "Si168 2p": -0.17, "O106 1s": 0.64, "O207 1s": -1.52, "O202 1s": 0.23, "O180 1s": -1.73, "Zn48 2p": 0.28}}, {"charge": "−2", "net_spin_moment_mu_B": 0, "Fermi levels at which our DFT code's HSE06 has it lowest of the charges that stayed at the defect, in eV over the valence edge of amorphous InGaZnO₄ where that layer comes nearest, in a gap of 2.62 eV": [2.0, 2.62], "place": "1.1 Å into the amorphous InGaZnO₄ from interface 1", "new_bonds_angstrom": {"In28–O106": 2.21, "In28–O126": 2.06, "In28–O224": 2.18, "In36–O192": 2.35, "Zn48–O131": 2.23, "Zn56–O120": 2.21, "Zn59–O131": 2.05, "O120–H246": 0.97}, "broken_bonds_angstrom": {"In28–O180": 4.17, "In28–O207": 3.55, "In28–O241": 3.01, "In29–O224": 3.57, "In32–O234": 2.74, "In34–O192": 2.94, "Zn48–O105": 3.49, "Zn56–O86": 3.13, "Zn59–O109": 2.6}, "atoms_with_a_hole": [{"atom": "O113", "which": "2.1 Å from the defect's centre", "place": "1.8 Å into the amorphous InGaZnO₄ from interface 1", "bonds_angstrom": {"Ga17": 1.822, "Zn58": 1.981, "In28": 2.047}, "bond_angles_degrees": [100, 125, 130], "iao_charge": -0.97, "O 1s shift, eV": {"HSE06": -1.22, "r²SCAN": -1.19, "PBEsol": -1.11}, "parts_of_PBEsol's_shift_eV": {"initial_state": -1.31, "final_state": 0.2}, "change_eV": {"HSE06": -1.72, "r²SCAN": -1.65, "PBEsol": -1.56}, "parts_of_PBEsol's_change_eV": {"initial_state": -1.62, "final_state": 0.06}}, {"atom": "O120", "which": "bonded to the added H", "place": "0.6 Å into the amorphous InGaZnO₄ from interface 1", "bonds_angstrom": {"H246": 0.969, "In28": 2.139, "In36": 2.199, "Zn56": 2.206}, "iao_charge": -0.84, "O 1s shift, eV": {"HSE06": 0.81, "r²SCAN": 0.81, "PBEsol": 0.72}, "parts_of_PBEsol's_shift_eV": {"initial_state": -0.09, "final_state": 0.81}, "change_eV": {"HSE06": 0.76, "r²SCAN": 0.79, "PBEsol": 0.71}, "parts_of_PBEsol's_change_eV": {"initial_state": 0.14, "final_state": 0.57}}, {"atom": "O126", "which": "2.7 Å from the defect's centre", "place": "2.8 Å into the amorphous InGaZnO₄ from interface 1", "bonds_angstrom": {"Zn48": 1.931, "In32": 2.059, "In28": 2.065}, "bond_angles_degrees": [95, 119, 133], "iao_charge": -0.98, "O 1s shift, eV": {"HSE06": -1.1, "r²SCAN": -1.09, "PBEsol": -1.03}, "parts_of_PBEsol's_shift_eV": {"initial_state": -1.01, "final_state": -0.02}, "change_eV": {"HSE06": -0.75, "r²SCAN": -0.72, "PBEsol": -0.67}, "parts_of_PBEsol's_change_eV": {"initial_state": -0.53, "final_state": -0.14}}, {"atom": "In28", "which": "1.8 Å from the defect's centre", "place": "1.4 Å into the amorphous InGaZnO₄ from interface 1", "bonds_angstrom": {"O113": 2.047, "O126": 2.065, "O120": 2.139, "O224": 2.183, "O106": 2.21}, "iao_charge": 1.25, "In 3d shift, eV": {"HSE06": -0.48, "r²SCAN": -0.49, "PBEsol": -0.45}, "parts_of_PBEsol's_shift_eV": {"initial_state": -0.63, "final_state": 0.18}, "change_eV": {"HSE06": -1.58, "r²SCAN": -1.53, "PBEsol": -1.42}, "parts_of_PBEsol's_change_eV": {"initial_state": -1.37, "final_state": -0.05}}], "near_atoms_angstrom": {"O120": [-0.23, -0.37, 0.43], "H246": [-0.37, 0.07, 1.28], "In28": [1.74, 0.01, -0.31], "O113": [0.78, 1.78, -0.69], "Zn56": [-1.84, 0.58, -0.76], "O126": [1.44, -1.39, -1.79], "In36": [-1.39, -2.17, 0.95], "O131": [-1.33, -0.24, -2.45], "Zn58": [-0.45, 2.83, 0.45], "O233": [-2.91, -0.63, 0.71], "O76": [-2.21, 2.3, -0.15], "O134": [-0.8, -1.43, 2.76], "O180": [-0.28, 2.53, 2.33], "O207": [1.51, -0.05, 3.24], "Zn48": [0.57, -0.87, -3.43], "Si168": [0.71, -1.49, 3.21], "Ga20": [-1.74, -2.04, -2.48], "O106": [3.6, 0.71, -1.27], "O202": [1.86, 1.79, -3.19]}, "PBEsol's initial-state changes of the near atoms' lines, with no hole, eV": {"O120 1s": 0.14, "In28 3d": -1.37, "O113 1s": -1.62, "Zn56 2p": -0.75, "O126 1s": -0.53, "In36 3d": -0.73, "O131 1s": -0.89, "Zn58 2p": -1.33, "O233 1s": -0.97, "O76 1s": -0.92, "O134 1s": -0.9, "O180 1s": -2.48, "O207 1s": -2.03, "Zn48 2p": -0.17, "Si168 2p": -1.13, "Ga20 2p": -0.65, "O106 1s": -0.04, "O202 1s": -0.69}}], "agreement_of_the_functionals_on_the_changes": {"margin": 0.1, "all methods": {"on_each_atom's_sign": {"agree": 9, "disagree": 0}, "on_each_pair's_order": {"agree": 35, "disagree": 0, "too_close_to_tell": 1}}, "r²SCAN against HSE06": {"on_each_atom's_sign": {"agree": 9, "disagree": 0}, "on_each_pair's_order": {"agree": 35, "disagree": 0, "too_close_to_tell": 1}, "mean_difference": 0.0144, "mean_absolute_difference_as_percent_of_the_mean_size": 2.8, "mean_absolute_difference_in_changes_between_atoms_as_percent_of_their_mean_size": 2.8}, "PBEsol against HSE06": {"on_each_atom's_sign": {"agree": 8, "disagree": 0}, "on_each_pair's_order": {"agree": 27, "disagree": 0, "too_close_to_tell": 1}, "mean_difference": 0.0325, "mean_absolute_difference_as_percent_of_the_mean_size": 7.9, "mean_absolute_difference_in_changes_between_atoms_as_percent_of_their_mean_size": 8.5}}, "median minutes for one hole on 32 CPUs, with each functional starting from the last one's orbitals": {"PBEsol": 6.5, "r²SCAN": 6.0, "HSE06": 60.9}, "run_times": ["single points of the ground state in VASP, in PBEsol, then r²SCAN, then HSE06, 4 runs (245 atoms): 4,567 to 11,181 s each on 32 vCPUs (AMD EPYC, Intel Xeon).", "single points with a core hole in VASP, in PBEsol, then r²SCAN, then HSE06, 23 runs (245 atoms): 3,062 to 14,649 s each on 32 vCPUs (AMD EPYC, Intel Xeon).", "single points with a core hole in VASP, in PBEsol, then r²SCAN, 2 runs (245 atoms): 2,738 to 3,673 s each on 32 vCPUs (AMD EPYC)."]}